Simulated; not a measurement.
{"formula": "MgGa2SiAs4", "space_group": "I-42m", "property": "point defect", "of": {"defect": "Zn on Ga's site"}, "method": {"name": "r²SCAN supercell at one k-point, searched from several starting structures in PBEsol, corrected for its size, and set against HSE06's band edges", "program": "VASP 6.6.1, with our DFT code for the band edges and the permittivity, and pydefect 0.10.1 for the correction", "known_error": "Twenty-four acceptors' levels were 0.26 eV from measured ones on average, and mostly too deep; formation energies were 0.5 eV off for Schottky and Frenkel pairs, nearly all in halides, and a like calculation of neutral oxygen vacancies was 0.8 eV off."}, "notes": ["Charges from +1 to −1 were calculated, in a supercell of 48 atoms whose images lie 10.7 Å apart. There, at one mean-value k-point, away from Γ, VASP relaxed nine defect structures with PBEsol, and then, with r²SCAN, the best at each charge that the defect held. A relaxation stops, often at its first step in the second functional, once it is predicted to gain under 4 meV more in the first or 8 meV in the second, and that gain is counted. One that runs out of steps may have up to 50 meV left. The size correction (after Kumagai and Oba) uses a static permittivity of 12.5.", "Only the nearest neighbours are listed, so longer bonds may be left out.", "The remaining notes are on the crystal's structure and ground state.", "The gap in r²SCAN is typically 20 to 30% too narrow, by our tests."], "caution": "Some of these results are doubtful; see the notes after them.", "values": {"host_band_gap_eV": 1.55, "stable_charges": [0, -1], "transition_levels": [{"charges": "0/-1", "above_valence_band_eV": 0.04, "below_conduction_band_eV": 1.51, "kind": "shallow acceptor"}], "formation_energy_with_fermi_level_at_valence_band_top_eV": {"0": 0.98, "-1": 1.01}, "formation_energy_with_fermi_level_in_mid_gap_eV": 0.24, "growth_for_these_energies": {"favours_the_defect": "most", "chemical_potentials_from_elements_at_0_K_eV": {"Zn": -0.71, "Ga": -0.85}, "in_equilibrium_with": ["the phases into which the crystal would decompose, in its place", "solid GaAs from the Materials Project", "solid MgSiAs₂ from the Materials Project", "solid Mg₃As₂ from the Materials Project", "solid MgAs₄ from the Materials Project", "solid ZnSiAs₂ from the Materials Project"]}}, "structure": {"cell": {"a": 5.769, "c": 11.111}, "sites": [["Mg", "2a", 0, 0, 0], ["Ga", "4d", 0, 0.5, 0.25], ["Si", "2b", 0, 0, 0.5], ["As", "8i", 0.2341, 0.2341, 0.3751]], "relaxed_in": "r²SCAN", "starting_structure": "a calculated one from the Alexandria database"}, "ground_state": {"method": "r²SCAN", "program": "our DFT code", "energy_above_hull_meV_per_atom": 14, "magnetic_order": "none"}, "notes_on_the_results": {"notes": ["Aligned by the mean electrostatic potential, HSE06's valence-band top lies 0.19 eV below r²SCAN's, and its conduction-band bottom 0.19 eV above r²SCAN's, whose gap is 1.18 eV with the supercell's settings. Unless it is said below, a deep level stays put while those edges move, so its depth changes by that edge's shift.", "The level (0/−1) is shallow: no deeper state of its hole was found by a search that began in PBEsol, and a hydrogen-like model with a calculated band mass of 0.43 free-electron masses binds it by roughly 0.038 eV.", "At a charge of −1, it has 4 As at 2.44 Å, where Ga had 4 As at 2.47 Å.", "These energies put the crystal 14 meV per atom above its competing phases of other formulas, which is within the functional's error, so it is taken as level with them, which narrows the chemical potentials' range or fixes them.", "With the Fermi level at the valence-band top, the formation energy is 1.18 eV at a charge of +1. By these runs that charge is never stable, and in a larger cell the defect may not keep it.", "With the Fermi level less than 0.54 eV below the conduction-band bottom its energy is below zero, so it would form until it had pushed the Fermi level back."]}, "run_times": {"this_property": ["Our DFT code, r²SCAN single point (8 atoms, 75 k-points): 7 s on 4 vCPUs (AMD EPYC).", "Our DFT code, HSE06 single point with band energies (8 atoms, 75 k-points, bands at 2 k-points): 46 s on 16 vCPUs (AMD EPYC).", "Our DFT code, r²SCAN single point with band energies (8 atoms, 5×5×5 k-mesh, bands at 4 k-points): 8 s on 4 vCPUs (AMD EPYC).", "Our DFT code, r²SCAN DFPT Γ-point phonons, permittivity and Born charges with their ground state (8 atoms, 147 k-points, 8×8×8 k-mesh for the density and further k-points of its own for the field's response): 46 s on 16 vCPUs (AMD EPYC).", "pydefect, finite-size charge corrections, 10 runs: 2 s each on 4 vCPUs (AMD EPYC), summing to 20 s.", "Its runs, timed or not, include those on the perfect crystal, and any on an element, but not those behind its hull of competing phases."]}}